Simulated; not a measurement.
{"formula": "Sr2La4Bi3N2", "space_group": "I4/mmm", "property": "relaxed structure and formation energy", "method": {"name": "r²SCAN+rVV10", "program": "our DFT code"}, "notes": ["A learned potential took the relaxation's first steps, and DFT finished it. No distortion of lower symmetry was looked for, except any that an order of spins or orbitals brings, so the crystal may be unstable against one.", "The values with spin–orbit coupling rest on a further run, with no atom moved. All the others leave it out. In our tests on six compounds, our DFT code and VASP differed by 0.01 eV per atom on average in the coupling's effect on the formation energy.", "The hull is built from a list of measured and predicted phases of these elements, in the same method. Most of those were relaxed by a learned potential and then loosely by DFT, which in a few left the potential's cell as it was.", "Without spin–orbit coupling, which lowers free atoms of Tl, Pb, Bi and Po, the cohesive energy is too high.", "The states at the Fermi level are averaged over about 0.1 eV.", "A label such as Bi1 counts that element's sites, in the structure's order.", "Our list of phases has no other structure of this formula, so none was compared."], "structure": {"cell": {"a": 4.982, "c": 26.903}, "sites": [["Sr", "4e", 0, 0, 0.3043], ["La", "8g", 0, 0.5, 0.0856], ["Bi", "2a", 0, 0, 0], ["Bi", "4e", 0, 0, 0.1761], ["N", "4e", 0, 0, 0.4003]], "relaxed_in": "r²SCAN+rVV10", "before_relaxation": {"source": "a calculated one from the Alexandria database", "space_group": "I4/mmm", "cell": {"a": 5.014, "c": 27.173}, "sites": [["Sr", "4e", 0, 0, 0.3049], ["La", "8g", 0, 0.5, 0.0857], ["Bi", "2a", 0, 0, 0], ["Bi", "4e", 0, 0, 0.1759], ["N", "4e", 0, 0, 0.4006]]}}, "values": {"formation_energy_eV_per_atom": -1.302, "energy_above_hull_meV_per_atom": 71, "cohesive_energy_eV_per_atom": 4.76, "band_gap_eV": 0.0, "states_at_fermi_level_per_eV_per_atom": 0.28, "unenhanced_sommerfeld_coefficient_mJ_per_K2_per_mol_of_atoms": 0.66, "density_g_per_cm3": 6.89, "volume_Å3_per_atom": 30.35, "magnetic_order": "none", "formation_energy_with_spin_orbit_eV_per_atom": -1.288, "band_gap_with_spin_orbit_eV": 0.0, "states_at_fermi_level_with_spin_orbit_per_eV_per_atom": 0.3, "dimensions_of_bonding": 3, "is_polar": false, "nearest_neighbours_Å": {"La–N": 2.52, "Sr–N": 2.58, "La–Bi": 3.39, "Sr–Bi": 3.45}, "neighbours": {"Sr": "1 N at 2.58 Å, 5 Bi (1 at 3.45 and 4 at 3.56 Å) and 4 La at 3.87 Å", "La": "2 N at 2.52 Å (163° apart), 4 Bi (2 at 3.39 and 2 at 3.48 Å), 4 La at 3.52 Å and 2 Sr at 3.87 Å", "Bi1": "8 La at 3.39 Å [distorted cube]", "Bi2": "5 Sr (1 at 3.45 and 4 at 3.56 Å) and 4 La at 3.48 Å", "N": "4 La at 2.52 Å and 1 Sr at 2.58 Å [NLa₄Sr square pyramid]"}, "lowest_mixture_of_other_formulas": [{"formula": "La2BiN", "space_group": "P4/nmm", "share_of_atoms": 0.654, "formation_energy_eV_per_atom": -1.521, "structure_is_from": "the Materials Project"}, {"formula": "Sr5Bi3", "space_group": "P6_3/mcm", "share_of_atoms": 0.291, "formation_energy_eV_per_atom": -1.096, "structure_is_from": "the Materials Project"}, {"formula": "La4N3", "space_group": "R-3m", "share_of_atoms": 0.042, "formation_energy_eV_per_atom": -1.388, "structure_is_from": "OQMD"}, {"formula": "La", "share_of_atoms": 0.012}], "energy_above_that_mixture_meV_per_atom": 71}, "notes_on_the_results": {"notes": ["The formation energy is relative to fcc Sr (ferromagnetic in r²SCAN+rVV10, unlike the real metal; the moments lower that metal by about 8 meV per Sr atom), double hcp La, rhombohedral Bi and N₂ molecules.", "No lower state came from starting with parallel spins."], "on_the_method": {"known_error": "On compounds with a large volume per atom in our tests, it missed measured formation enthalpies by 0.06 eV per atom and volumes by 1.7% on average. Its competing phases and elements may have used any of our builds. Put on one zero, their energies agreed within 0.13 meV per atom in nine of ten, but about one magnetic run in fifty ended in another state."}}, "run_times": {"relaxation_and_ground_state": ["The learned potential PET-MAD, first guess at the structure, which DFT may not use (11 atoms): 14 s on 4 vCPUs (Intel Xeon).", "Our DFT code, r²SCAN+rVV10 single point, 5 runs (11 atoms): from 19 s (25 k-points, spin-polarised) to 33 s (256 k-points) on 4 vCPUs (Intel Xeon), summing to 2.3 min.", "Our DFT code, r²SCAN+rVV10 relaxation (11 atoms, 128 k-points, 6 steps): 8 s on 16 vCPUs (AMD EPYC).", "Our DFT code, r²SCAN+rVV10 single point with band energies (11 atoms, 128 k-points, bands at 91 k-points): 10 s on 16 vCPUs (AMD EPYC).", "Our DFT code, r²SCAN+rVV10 single point with density of states (11 atoms, 64 k-points, 512-point k-mesh for the density of states): 15 s on 16 vCPUs (Intel Xeon).", "Our DFT code, r²SCAN+rVV10+SOC single point with density of states (11 atoms, 64 k-points, 512-point k-mesh for the density of states): 56 s on 16 vCPUs (Intel Xeon).", "Together these used 34 vCPU-minutes."]}}